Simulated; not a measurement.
{"formula": "BaPdZrS3", "space_group": "P2_1/m", "property": "optical response and colour of a metal", "method": {"name": "r²SCAN", "program": "dft", "known_error": "In our tests on 21 metals, its reflectance near 633 nm missed the measured one by 4 percentage points in the median, but by 19 to 28 in copper, TiN and AuAl₂, and in an earlier test by 38 in VN."}, "notes": ["The spectrum is that of independent particles, without local fields or spin–orbit coupling. The free electrons' damping isn't calculated, but taken as 0.1 eV. The transitions between bands are smeared by 0.1 eV, and their lifetimes, which would smooth peaks and dips, are left out.", "A reflectance is a flat surface's at normal incidence, and the colour is that of its mirror reflection in daylight. They and ε are means over polarisations. The film is free-standing and has that mean ε, and the sunlight is AM1.5G. The sphere is far smaller than the wavelength, and a value for a range is a mean over photon energy."], "caution": "The crystal's structure or ground state is in some doubt; see the notes after the results.", "values": {"unscreened_plasma_energy_of_free_electrons_eV": null, "polarisation_of_plasmon_and_onset": "none, as they are those of the mean ε", "lowest_plasmon_eV": null, "interband_onset_eV": 0.97, "reflectance_percent": {"450 nm": 30, "550 nm": 32, "633 nm": 31, "650 nm": 30}, "permittivity_at_633_nm": {"ε1": 11, "ε2": 3.6}, "interband_ε2": {"0.5 eV": 0.28, "0.75 eV": 0.42, "1 eV": 1.1, "1.25 eV": 1.3, "1.5 eV": 1.8, "2 eV": 3.8, "3 eV": 6.3, "5 eV": 6.7}, "colour_CIELAB": {"L*": 63, "a*": -2, "b*": 2, "C*": 2}, "sunlight_absorbed_by_an_opaque_piece_percent": 71, "daylight_through_a_10_nm_film_percent": 52, "width_of_hyperbolic_range_eV": 0.0, "absorption_of_a_small_sphere_in_water_um2_per_um3": {"400 to 700 nm": 6.8, "700 to 1350 nm": 1.2}, "mean_interband_ε2_from_800_to_2500_nm": 0.98}, "structure": {"cell": {"a": 7.917, "b": 3.886, "c": 9.248, "beta": 109.28}, "sites": [["Ba", "2e", 0.2393, 0.25, 0.2761], ["Pd", "2e", 0.0833, 0.25, 0.6148], ["Zr", "2e", 0.7003, 0.25, 0.1702], ["S", "2e", 0.1004, 0.25, 0.8752], ["S", "2e", 0.5438, 0.25, 0.8654], ["S", "2e", 0.7356, 0.25, 0.4491]], "relaxed_in": "r²SCAN", "starting_structure": "a calculated one from the Alexandria database"}, "ground_state": {"method": "r²SCAN", "program": "dft", "energy_above_hull_meV_per_atom": 36, "magnetic_order": "none"}, "notes_on_the_results": {"notes": ["In this method it is a semimetal, whose few free carriers depend on how the Fermi level is smeared. Their plasma energy comes out about 0.3 eV (0.4 along b, 0.3 nearly perpendicular to the bc plane and 0.2 at 5° from c), which is too rough to count as a value, and the plasmon gets none either.", "Up to 8 eV, the mean ε₂ of the transitions between bands has local peaks of 8.4 at 3.6 eV and 8.6 at 6.2 eV. It first reaches 1 at 0.97 eV.", "At 633 nm, depending on the polarisation, the reflectance runs from 28 to 32%, a contrast of 4 points.", "Between 0.5 and 5 eV, a small sphere of it in water absorbs with its most prominent peak at 4.12 eV, where its cross-section for each volume is 31 μm² per μm³ and ε is 1.2 + 6.1i for the polarisation that absorbs most. The sphere's plasmon needs ε₁ near −3.5 and a small ε₂.", "From 6.38 eV to 6.81 eV, ε₁ is negative for one polarisation and positive for another, and that is the widest of several such stretches. But to count as hyperbolic it has to be larger in size than ε₂ in both, and no such range is 0.05 eV wide. Within that stretch it comes nearest at 6.64 eV, where ε is −0.37 + 7.6i along c and 1.3 + 6.6i along b.", "The remaining notes are on the crystal's structure and ground state.", "The ground state's bands, in r²SCAN, touch or overlap only slightly, and that functional can close a real gap."]}, "run_times": {"this_property": ["r²SCAN single point with independent-particle optics (12 atoms, 240 k-points, 120-point k-mesh for the optics, 164 bands, k·p interpolation between the k-points): 35 s on 16 vCPUs (AMD EPYC)."]}}